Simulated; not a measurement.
{"material": "amorphous Al₀.₅Ta₀.₅O₁.₄₅N₀.₃₆ on GaN", "family": "amorphous insulators on GaN and silicon carbide", "design": {"channel": "GaN", "host": "Al", "guest": "Ta", "share": 0.5, "nitrogen": 0.2}, "what": "one cell of amorphous Al₀.₅Ta₀.₅O₁.₄₅N₀.₃₆", "formula": "Al19Ta19N14O55", "method": "Quenched from the melt with the learned potential PET-MAD, which also gave the vibrations, and relaxed with its cell in r²SCAN (our DFT code). The gap with vibrations is from one snapshot, so its difference from the gap at rest is noisy. A gap is at Γ. It passes over one filled level for every 20 anions, and up to as many empty ones that are spread over fewer than ten atoms. The optical permittivity is from r²SCAN in VASP.", "check_against_measurements": {"summary": "Barriers for holes were compared with 18 photoemission values from three groups, mostly of simple oxides on GaN. A change of insulator within one group's values was 0.63 eV off, against 1.03 eV for predicting no change, but among the metal oxides alone it was hardly better than predicting no change. Barriers for electrons failed the same check (1.6 eV off, no better than no change), and oxynitrides, the interface's own dipole and the other properties are unchecked.", "properties": {"barrier for holes": {"bar": "missed, with an error in a change of 0.63 eV, where 0.5 was allowed and predicting no change gives 1.03", "least_change_taken_as_resolved": "0.65 eV"}}, "failed": {"barrier for electrons": "an error in a change of 1.63 eV, against a bar of 0.50 and 1.60 for predicting no change"}}, "caveats": ["The hybrid's gaps of these glasses can miss those of real films by about 2 eV either way. Silica's is 9.9 eV against a measured 8.9 (Afanas'ev and Stesmans, 2000), and MgO's barriers on GaN are 2.3 eV for holes and 0.1 for electrons, against a measured 1.2 and 2.8 (Supardan and colleagues, 2019)."], "caution": "Some of these results are doubtful; see the notes after them.", "quench_ps": 14.7, "partly_crystallised": false, "density_g_cm3": 6.047, "optical_permittivity_zz": 4.134, "gap_ev": {"r2scan": 3.458, "hse06": 4.364, "dielectric_dependent_pbe0": 5.054, "dielectric_dependent_pbe0_with_vibrations": 5.045}, "cations": {"Al": {"anions_around": 4.526, "median_bond_angstrom": 1.84}, "Ta": {"anions_around": 5.789, "median_bond_angstrom": 2.004}}, "largest_force_left_ev_angstrom": 0.044, "structure_from_learned_potential": {"lattice_angstrom": [[11.135, 0.0, 0.0], [0.0, 11.135, 0.0], [0.0, 0.0, 11.135]], "sites_fractional": [["Ta", 0.5842, 0.9021, 0.0181], ["Al", 0.9294, 0.8769, 0.0026], ["Ta", 0.1372, 0.2419, 0.5032], ["O", 0.3034, 0.5971, 0.5913], ["Al", 0.4572, 0.6078, 0.6306], ["O", 0.4289, 0.0585, 0.6505], ["Al", 0.7749, 0.4978, 0.5077], ["Ta", 0.7569, 0.5513, 0.2403], ["O", 0.3614, 0.3097, 0.7704], ["N", 0.3352, 0.7064, 0.3236], ["O", 0.9839, 0.2523, 0.5865], ["Ta", 0.9682, 0.6334, 0.1079], ["O", 0.3216, 0.6623, 0.9263], ["O", 0.2673, 0.0735, 0.9893], ["O", 0.9566, 0.7809, 0.6465], ["O", 0.7901, 0.165, 0.7605], ["O", 0.1485, 0.3962, 0.651], ["N", 0.4432, 0.4813, 0.9775], ["Al", 0.4795, 0.9833, 0.3138], ["Ta", 0.9868, 0.3225, 0.9614], ["Al", 0.149, 0.5652, 0.6468], ["Al", 0.1769, 0.032, 0.8677], ["O", 0.5747, 0.2332, 0.7585], ["O", 0.7813, 0.6284, 0.8138], ["Ta", 0.6612, 0.7799, 0.506], ["N", 0.5219, 0.2943, 0.2349], ["O", 0.9827, 0.9833, 0.3729], ["Al", 0.9303, 0.6771, 0.7625], ["Ta", 0.1683, 0.7644, 0.9092], ["O", 0.2643, 0.8416, 0.0499], ["O", 0.9299, 0.4688, 0.4993], ["Ta", 0.6425, 0.2385, 0.3563], ["N", 0.9838, 0.7974, 0.1446], ["N", 0.5333, 0.2585, 0.9939], ["O", 0.6779, 0.3946, 0.885], ["O", 0.3126, 0.1887, 0.174], ["Ta", 0.6902, 0.218, 0.9093], ["O", 0.1522, 0.0782, 0.5311], ["Ta", 0.1904, 0.2983, 0.2177], ["Ta", 0.9632, 0.9076, 0.537], ["O", 0.3048, 0.265, 0.5325], ["O", 0.7508, 0.1715, 0.245], ["O", 0.0745, 0.2648, 0.104], ["N", 0.937, 0.5578, 0.2639], ["Ta", 0.7081, 0.2509, 0.6244], ["Ta", 0.4203, 0.8923, 0.712], ["O", 0.7191, 0.4124, 0.1354], ["O", 0.1338, 0.8537, 0.4589], ["N", 0.5288, 0.5152, 0.7496], ["O", 0.1793, 0.3974, 0.9132], ["Al", 0.8015, 0.1199, 0.1095], ["O", 0.1366, 0.6306, 0.0278], ["O", 0.5333, 0.7908, 0.1513], ["O", 0.5475, 0.5519, 0.214], ["O", 0.7637, 0.8545, 0.9769], ["O", 0.0695, 0.924, 0.9223], ["O", 0.9968, 0.548, 0.7081], ["N", 0.8389, 0.2374, 0.9993], ["O", 0.443, 0.7256, 0.7439], ["O", 0.9511, 0.3288, 0.7946], ["Al", 0.033, 0.5138, 0.3931], ["O", 0.6938, 0.6819, 0.336], ["O", 0.3469, 0.841, 0.5673], ["Al", 0.4654, 0.1768, 0.1234], ["Ta", 0.5041, 0.7017, 0.2933], ["Al", 0.9643, 0.1643, 0.7251], ["N", 0.771, 0.4088, 0.6489], ["O", 0.1391, 0.9869, 0.2119], ["O", 0.5885, 0.8632, 0.6308], ["O", 0.8039, 0.8724, 0.486], ["O", 0.2668, 0.9074, 0.8041], ["O", 0.716, 0.4288, 0.3766], ["Al", 0.4711, 0.6286, 0.8759], ["Ta", 0.2565, 0.7298, 0.4702], ["Al", 0.9536, 0.4061, 0.6503], ["Ta", 0.2688, 0.5072, 0.0113], ["O", 0.7383, 0.6397, 0.5684], ["N", 0.5594, 0.2844, 0.5319], ["O", 0.1223, 0.3809, 0.3729], ["O", 0.5531, 0.8569, 0.3772], ["N", 0.1127, 0.1684, 0.8059], ["N", 0.262, 0.4453, 0.1673], ["O", 0.9687, 0.733, 0.9105], ["O", 0.6802, 0.0635, 0.0114], ["O", 0.7691, 0.1923, 0.484], ["Al", 0.99, 0.9389, 0.2228], ["Al", 0.4963, 0.3751, 0.8514], ["Al", 0.1668, 0.0076, 0.379], ["Ta", 0.4354, 0.2234, 0.63], ["N", 0.7921, 0.6327, 0.0899], ["O", 0.5832, 0.7191, 0.9445], ["O", 0.5171, 0.6567, 0.4903], ["O", 0.9082, 0.0093, 0.1059], ["N", 0.4781, 0.0094, 0.139], ["O", 0.1176, 0.6142, 0.4851], ["Al", 0.1989, 0.3095, 0.7811], ["Al", 0.7383, 0.6974, 0.9511], ["O", 0.1581, 0.6879, 0.7619], ["O", 0.5541, 0.1, 0.3815], ["Al", 0.6947, 0.5025, 0.764], ["O", 0.9601, 0.4744, 0.0053], ["Ta", 0.5554, 0.4068, 0.1116], ["Ta", 0.2895, 0.9834, 0.1273], ["O", 0.3227, 0.9814, 0.3247], ["O", 0.9463, 0.0235, 0.6503], ["O", 0.5024, 0.933, 0.8797], ["O", 0.1489, 0.1728, 0.3425]]}, "structure_after_r2scan": {"lattice_angstrom": [[11.104, 0.028, 0.182], [0.028, 11.274, -0.058], [0.182, -0.058, 11.031]], "sites_fractional": [["Ta", 0.5844, 0.9029, 0.0159], ["Al", 0.929, 0.8755, 0.0038], ["Ta", 0.1399, 0.2398, 0.5034], ["O", 0.3062, 0.5953, 0.592], ["Al", 0.4598, 0.6073, 0.6298], ["O", 0.4312, 0.0568, 0.6567], ["Al", 0.7783, 0.4983, 0.5099], ["Ta", 0.7554, 0.5502, 0.2418], ["O", 0.3634, 0.3099, 0.7702], ["N", 0.3346, 0.7081, 0.3239], ["O", 0.9826, 0.2508, 0.5864], ["Ta", 0.9685, 0.6373, 0.1111], ["O", 0.3197, 0.6605, 0.9221], ["O", 0.2677, 0.0715, 0.9853], ["O", 0.9558, 0.7792, 0.6494], ["O", 0.7936, 0.1692, 0.7567], ["O", 0.1504, 0.3922, 0.6482], ["N", 0.4427, 0.4847, 0.9797], ["Al", 0.4769, 0.9829, 0.3136], ["Ta", 0.9852, 0.3244, 0.9645], ["Al", 0.1519, 0.5604, 0.646], ["Al", 0.1761, 0.0302, 0.8659], ["O", 0.5783, 0.2319, 0.7572], ["O", 0.7836, 0.6257, 0.8164], ["Ta", 0.6658, 0.7799, 0.5013], ["N", 0.5179, 0.2988, 0.2368], ["O", 0.9851, 0.9823, 0.3772], ["Al", 0.9339, 0.6748, 0.7647], ["Ta", 0.1692, 0.7654, 0.9062], ["O", 0.2656, 0.8419, 0.0474], ["O", 0.9329, 0.4666, 0.5], ["Ta", 0.6339, 0.2375, 0.3568], ["N", 0.9816, 0.7994, 0.1466], ["N", 0.5293, 0.2596, 0.995], ["O", 0.6732, 0.3956, 0.8885], ["O", 0.3112, 0.1898, 0.1723], ["Ta", 0.6871, 0.2185, 0.9087], ["O", 0.1516, 0.0774, 0.5297], ["Ta", 0.1858, 0.2961, 0.2157], ["Ta", 0.9658, 0.9062, 0.5428], ["O", 0.309, 0.2552, 0.5332], ["O", 0.74, 0.1686, 0.2395], ["O", 0.0692, 0.2616, 0.1044], ["N", 0.936, 0.5588, 0.2664], ["Ta", 0.7143, 0.2527, 0.6211], ["Ta", 0.4248, 0.8899, 0.7096], ["O", 0.717, 0.4151, 0.1348], ["O", 0.1334, 0.8516, 0.4626], ["N", 0.5297, 0.5148, 0.7489], ["O", 0.1794, 0.3991, 0.9111], ["Al", 0.7996, 0.1184, 0.104], ["O", 0.136, 0.6321, 0.0274], ["O", 0.5311, 0.7958, 0.1519], ["O", 0.5483, 0.5558, 0.2152], ["O", 0.7639, 0.853, 0.9785], ["O", 0.0677, 0.9237, 0.9209], ["O", 0.9988, 0.5452, 0.709], ["N", 0.8366, 0.2369, 0.9962], ["O", 0.4477, 0.7253, 0.7431], ["O", 0.9557, 0.3288, 0.7959], ["Al", 0.0363, 0.5126, 0.3916], ["O", 0.694, 0.6878, 0.3325], ["O", 0.3464, 0.8397, 0.5688], ["Al", 0.4655, 0.1794, 0.1267], ["Ta", 0.5044, 0.7061, 0.2947], ["Al", 0.9669, 0.165, 0.7266], ["N", 0.7729, 0.4094, 0.6506], ["O", 0.137, 0.9874, 0.2087], ["O", 0.5901, 0.865, 0.6288], ["O", 0.8078, 0.8719, 0.4877], ["O", 0.2663, 0.9026, 0.8044], ["O", 0.7157, 0.4353, 0.3789], ["Al", 0.4723, 0.6295, 0.8759], ["Ta", 0.256, 0.7286, 0.4742], ["Al", 0.9555, 0.4051, 0.6513], ["Ta", 0.2656, 0.5081, 0.0106], ["O", 0.7395, 0.6414, 0.5646], ["N", 0.5636, 0.287, 0.5348], ["O", 0.124, 0.3782, 0.3747], ["O", 0.5532, 0.8605, 0.3776], ["N", 0.1166, 0.1671, 0.8028], ["N", 0.2525, 0.4445, 0.1659], ["O", 0.9703, 0.7326, 0.9127], ["O", 0.6812, 0.0637, 0.0037], ["O", 0.7714, 0.1985, 0.4734], ["Al", 0.9871, 0.9408, 0.224], ["Al", 0.4961, 0.3764, 0.8528], ["Al", 0.1631, 0.0075, 0.377], ["Ta", 0.4374, 0.2196, 0.632], ["N", 0.7943, 0.6333, 0.0918], ["O", 0.5833, 0.7191, 0.9452], ["O", 0.5182, 0.6604, 0.4883], ["O", 0.9052, 0.0075, 0.1067], ["N", 0.4796, 0.0131, 0.1386], ["O", 0.1205, 0.6101, 0.4854], ["Al", 0.1994, 0.3082, 0.7801], ["Al", 0.7382, 0.6969, 0.9549], ["O", 0.1569, 0.6863, 0.759], ["O", 0.5425, 0.1035, 0.3833], ["Al", 0.6946, 0.5022, 0.7683], ["O", 0.9596, 0.4749, 0.0081], ["Ta", 0.5528, 0.4106, 0.1124], ["Ta", 0.2898, 0.9835, 0.1233], ["O", 0.3194, 0.9807, 0.3221], ["O", 0.9492, 0.0213, 0.6589], ["O", 0.5025, 0.9304, 0.8789], ["O", 0.1444, 0.172, 0.3412]]}, "notes_on_the_results": {"known_limit": "Against 12 measured cases on GaN and SiC, ten of this method's conduction edges were within about 0.8 eV, as often high as low. MgO's was about 3 eV too low, and that of an oxide of Al and Ti 1.5 eV too high. So a change in the barrier for electrons between insulators was no better than predicting none. "}, "run_times": ["r²SCAN and HSE06 on the channel's crystal in our DFT code (4 atoms): 11 s on 16 vCPUs (Intel Xeon).", "melt, quench and vibrations of the glass with PET-MAD, 6 runs (107 atoms): 2,196 to 2,547 s each on 4 vCPUs (AMD EPYC).", "r²SCAN relaxation of the glass in our DFT code, 6 runs (107 atoms): 166 to 390 s each on 16 vCPUs (AMD EPYC, Intel Xeon).", "levels of the glass in our DFT code, once with HSE06 and twice with dielectric-dependent PBE0, 6 runs (107 atoms): 155 to 775 s each on 16 vCPUs (AMD EPYC, Intel Xeon).", "melt and quench of the insulator on the channel with PET-MAD, 10 runs (289 atoms): 1,052 to 3,709 s each on 16 vCPUs (AMD EPYC, Intel Xeon).", "r²SCAN relaxation of the stack in our DFT code, 10 runs (379 atoms): 379 to 1,660 s each on 16 vCPUs (AMD EPYC, Intel Xeon)."]}